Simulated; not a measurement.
{"formula": "Sr3Pt4In4", "space_group": "Immm", "property": "electric field gradients and quadrupole couplings", "method": {"name": "r²SCAN", "program": "dft", "known_error": "These runs use's own PAW data, which differ from the ground state's."}, "notes": ["The gradients are for atoms at rest. Vzz is the tensor's principal value of largest size. A coupling is the size of eQVzz/h, for the isotope's tabulated quadrupole moment Q (Stone, IAEA, INDC(NDS)-0833, 2021). A site's number counts its element's sites in the structure's order.", "Spin–orbit coupling is left out, which can move the gradients at and beside Pt and In. In our tests it moved some heavy elements' by next to nothing, and Bi's in Bi₂Se₃ by over half."], "caution": "Some of these results are doubtful; see the notes after them.", "structure": {"cell": {"a": 4.37, "b": 7.893, "c": 15.084}, "sites": [["Sr", "2a", 0, 0, 0], ["Sr", "4j", 0.5, 0, 0.3843], ["Pt", "4h", 0, 0.2018, 0.5], ["Pt", "4i", 0, 0, 0.2206], ["In", "8l", 0, 0.3021, 0.3264]], "relaxed_in": "r²SCAN", "starting_structure": "a calculated one from the Alexandria database"}, "values": {"sites": {"Sr1": {"Vzz_1e21_V_per_m2": 0.23, "asymmetry": 0.03, "isotope": "87Sr", "quadrupole_coupling_size_MHz": 1.67, "highest_NQR_line_MHz": 0.279}, "Sr2": {"Vzz_1e21_V_per_m2": -5.97, "asymmetry": 0.08, "isotope": "87Sr", "quadrupole_coupling_size_MHz": 44.0, "highest_NQR_line_MHz": 7.33}, "Pt1": {"Vzz_1e21_V_per_m2": -29.3, "asymmetry": 0.89, "Vzz_axis": "along c"}, "Pt2": {"Vzz_1e21_V_per_m2": 14.7, "asymmetry": 0.07, "Vzz_axis": "along c"}, "In": {"Vzz_1e21_V_per_m2": -7.24, "asymmetry": 0.45, "isotope": "115In", "quadrupole_coupling_size_MHz": 135, "highest_NQR_line_MHz": 22.2}}}, "ground_state": {"method": "r²SCAN", "program": "dft", "energy_above_hull_meV_per_atom": 0, "magnetic_order": "none"}, "notes_on_the_results": {"notes": ["At Pt2, a coarser mesh of k-points changes the gradient by 5%.", "By Löwdin's projections in the DFT code, Pt1's d orbitals hold 9.22 electrons, and dxy + dx²−y² − (dxz + dyz)/2 − dz² is +0.11, with z along the axis of Vzz; Pt2's d orbitals hold 9.14 electrons, and dxy + dx²−y² − (dxz + dyz)/2 − dz² is −0.10, with z along the axis of Vzz. These counts move charge from anions to cations, so they compare only between sites with like neighbours, and to about 0.03 electron. A positive imbalance makes Vzz more positive, but uneven p orbitals, which aren't counted, often outweigh it.", "The gradient at Pt1 and Pt2 is what is left of large parts that cancel.", "At Sr1, Sr2 and In, a coarser mesh of k-points may change the gradient by up to a quarter, or by 0.04 × 10²¹ V/m² where it is small.", "We haven't compared a gradient at Pt1 and Pt2 with measurement, so the known error doesn't cover it.", "Where the asymmetry is near 1, Vzz's sign and axis say little."]}, "run_times": {"this_property": ["r²SCAN single point with electric field gradients (11 atoms, 960 k-points): 80 s on 4 vCPUs (Intel Xeon).", "r²SCAN single point with electric field gradients on a coarser k-mesh as a check (11 atoms, 384 k-points): 59 s on 4 vCPUs (Intel Xeon).", "r²SCAN single point (11 atoms, 384 k-points): 19 s on 16 vCPUs (AMD EPYC).", "Together these used 14 vCPU-minutes."]}}